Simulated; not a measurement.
{"formula": "FeP2O7", "space_group": "C2/m", "property": "orbital make-up of the electronic states", "method": {"name": "r²SCAN+U (U = 2.5 eV on Fe), with Löwdin's projections of the states", "program": "our DFT code", "known_error": "In our tests on eleven compounds of Cr to Ni, VASP's U, which acts on other orbitals than our DFT code's, gave the d states 1 to 9 points more of the valence edge, in one made the lowest empty state another band's, and moved the d states' centre up by up to 0.4 eV and the anion's p down by up to 0.6 in the five where those were compared, while another choice of orbitals often changes a share by 10 to 60% of itself."}, "notes": ["Our DFT code projects the states on free atoms' orbitals, made orthogonal by Löwdin's method, and our own script averages over energy, so counts and shares are approximate.", "A shell's centre is the mean energy of the middle 80% of its filled states, over all its element's atoms, and its marks are the means around their 10% and 90% points. Its count includes its share of the bonds, so a formally empty shell has one too.", "What a shell has below the lowest energy that is counted, as in the 2s bands of N, O and F, is left out, so its count can be short.", "Energies are from the valence-band top, and states are counted down to −12 eV. A shell may have gaps between its marks, so its centre is a mean and needn't be a level. Weight in a distant band can pull a mark far out, and the centre too.", "The U lowers the filled states of the shell that it acts on and raises the empty ones, so these figures depend on its size.", "The shares of the highest filled and the lowest empty state are means over any states that are degenerate with them. Those within 0.3 eV can differ, since a flatter band nearby can outweigh that state.", "The rest of the states lies in shells that aren't named, such as most elements' outer s, or in no orbital, as between the atoms. Most metals' empty p shells aren't projected on, so their neighbours' counts and shares take in part of that weight.", "The remaining notes are on the crystal's structure and ground state.", "In our tests on oxides, the gap in r²SCAN with a U missed measured ones by 0.5 eV on average, and was about as often too wide as too narrow.", "r²SCAN+U can choose the wrong magnetic order, or give one to a crystal that really has none."], "caution": "The crystal's structure or ground state is in some doubt; see the notes after the results.", "structure": {"cell": {"a": 10.01, "b": 8.325, "c": 6.932, "beta": 119.51}, "sites": [["Fe", "4g", 0, 0.195, 0], ["P", "4i", 0.1838, 0, 0.4497], ["P", "4i", 0.2639, 0, 0.9267], ["O", "4i", 0.1397, 0, 0.9964], ["O", "4i", 0.1625, 0, 0.6613], ["O", "4i", 0.3575, 0, 0.5247], ["O", "8j", 0.1146, 0.1547, 0.3267], ["O", "8j", 0.1415, 0.3492, 0.0011]], "relaxed_in": "r²SCAN+U (U = 2.5 eV on Fe)", "starting_structure": "a calculated one from the Alexandria database"}, "values": {"filled_shells": {"Fe 3d": {"electrons_per_atom": 5.6, "centre_eV": -5.91, "lower_mark_eV": -7.9, "upper_mark_eV": -2.1}, "P 3p": {"electrons_per_atom": 1.0, "centre_eV": -5.51, "lower_mark_eV": -9.4, "upper_mark_eV": -2.4}, "O 2p": {"electrons_per_atom": 5.0, "centre_eV": -3.14, "lower_mark_eV": -7.1, "upper_mark_eV": -0.8}}, "shares_within_0.3_eV_of_the_valence_band_top_percent": {"O 2p": 93, "Fe 3d": 5, "P 3p": 1, "the rest": 2}, "shares_within_0.3_eV_of_the_conduction_band_bottom_percent": {"O 2p": 96, "P 3p": 1, "Fe 3d": 1, "the rest": 2}, "shares_of_the_highest_filled_state_percent": {"O 2p": 89, "Fe 3d": 9, "the rest": 2}, "shares_of_the_lowest_empty_state_percent": {"O 2p": 96, "P 3p": 2, "the rest": 2}}, "ground_state": {"method": "r²SCAN+U", "program": "our DFT code", "energy_above_hull_meV_per_atom": 127, "magnetic_order": "antiferromagnetic"}, "notes_on_the_results": {"notes": ["The remaining notes are on the crystal's structure and ground state.", "Another structure of this formula, one from the Materials Project in space group P2_1/c, lies 30 meV per atom below the crystal."]}, "run_times": {"this_property": ["Our DFT code, r²SCAN+U single point with density of states (40 atoms, 75 k-points, 405-point k-mesh for the density of states, spin-polarised): 4.0 min on 16 vCPUs (Intel Xeon)."]}}